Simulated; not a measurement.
{"formula": "Cs3Rb(O2)4", "space_group": "I-42m", "property": "electric field gradients and quadrupole couplings", "method": {"name": "r²SCAN+rVV10", "program": "dft", "known_error": "In our tests on 74 crystals, none a known magnet or with a U, 83 quadrupole couplings lay typically 10% from the measured ones, but small ones can be far off, and in four salts with nearly degenerate d orbitals Fe's Mössbauer splittings were mostly 1.6 to 3 times too large."}, "notes": ["The gradients are for atoms at rest. Vzz is the tensor's principal value of largest size. A coupling is the size of eQVzz/h, for the isotope's tabulated quadrupole moment Q (Stone, IAEA, INDC(NDS)-0833, 2021). A site's number counts its element's sites in the structure's order.", "The gradients are those of the magnetic state, whose order, uneven filling of the orbitals or slight distortion can give a site a gradient or an asymmetry that the structure's symmetry forbids. Where it makes a site's atoms differ, the largest is given. An NQR line leaves out the hyperfine field of that order, which would split it.", "The remaining notes are on the crystal's structure and ground state.", "Where the moments lie on non-metals, the gap in r²SCAN+rVV10 can be far narrower than a hybrid functional's.", "r²SCAN+rVV10 can choose the wrong magnetic order, or give one to a crystal that really has none."], "caution": "Some of these results are doubtful; see the notes after them.", "structure": {"cell": {"a": 8.066, "c": 8.543}, "sites": [["Cs", "2a", 0, 0, 0], ["Cs", "4d", 0, 0.5, 0.25], ["Rb", "2b", 0, 0, 0.5], ["O", "8i", 0.1741, 0.1741, 0.2631], ["O", "8i", 0.2431, 0.2431, 0.3891]], "relaxed_in": "r²SCAN+rVV10", "starting_structure": "a calculated one from the Alexandria database"}, "values": {"sites": {"Cs1": {"Vzz_1e21_V_per_m2": 1.33, "asymmetry": 0.0, "isotope": "133Cs", "quadrupole_coupling_size_MHz": 0.111, "highest_NQR_line_MHz": 0.024}, "Cs2": {"Vzz_1e21_V_per_m2": 17.4, "asymmetry": 0.0, "isotope": "133Cs", "quadrupole_coupling_size_MHz": 1.44, "highest_NQR_line_MHz": 0.309}, "Rb": {"Vzz_1e21_V_per_m2": 0.053, "asymmetry": 0.0, "Vzz_axis": "along c", "isotope": "87Rb", "quadrupole_coupling_size_MHz": 0.17, "highest_NQR_line_MHz": 0.085}, "O1": {"Vzz_1e21_V_per_m2": -25.0, "asymmetry": 0.82, "isotope": "17O", "quadrupole_coupling_size_MHz": 15.5, "highest_NQR_line_MHz": 4.22}, "O2": {"Vzz_1e21_V_per_m2": -24.8, "asymmetry": 0.82, "isotope": "17O", "quadrupole_coupling_size_MHz": 15.4, "highest_NQR_line_MHz": 4.19}}}, "ground_state": {"method": "r²SCAN+rVV10", "program": "dft", "energy_above_hull_meV_per_atom": 58, "magnetic_order": "antiferromagnetic", "kind_of_order_is_decided_in_this_method": false}, "notes_on_the_results": {"notes": ["Where the asymmetry is near 1, Vzz's sign and axis say little.", "The remaining notes are on the crystal's structure and ground state.", "The magnetic order is undecided, since the lowest states are too close to rank with confidence.", "The gap depends on the order: in r²SCAN+rVV10 and on the same k-points, another state, with a net moment of 2.0 μB per formula unit, has a gap that is 0.15 eV narrower."]}, "run_times": {"this_property": ["r²SCAN+rVV10 single point with electric field gradients (24 atoms, 96 k-points, spin-polarised): 36 s on 16 vCPUs (Intel Xeon)."]}}